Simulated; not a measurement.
{"series": "Ions by the loss of Cl from ZrClₙ(OMe), in the gas", "what_changes": "the number of Cl ligands, n", "about": "These values are gathered from the members' own records, and the series may have further members that aren't given here. A pair of members is compared in the methods that have both. The methods disagree on it if two put it in opposite orders, each by more than any stated margin, and it's otherwise too close to tell if one is within that margin. Signs are counted likewise. A percentage is null where the mean size is within the margin. Agreement between methods doesn't show that they're right.", "quantities": [{"quantity": "the threshold at 0 K of dissociative attachment, with the electron on what is lost, in eV", "methods_and_checks": ["A threshold is the least energy that an electron has to bring for the parts at rest, with no barrier or resonance calculated, and a negative one means that the step gives out energy. Single points in PySCF, in a triple-zeta basis with diffuse functions (quadruple zeta for CCSD(T)), on ωB97X-D3(BJ) structures, with a shared spin–orbit shift and, unless the value is vertical, zero-point energy. A member may never have been made. Each ion has the lowest form that any start reached. Other isomers weren't searched for, and may lie lower. Thresholds of attachment aren't checked against measurements."], "members": [{"member": "e⁻ + ZrCl(OMe) → Zr(OMe) + Cl⁻", "note": "The singlet of ZrCl(OMe) lies too close to its triplet to be sure of its spin. In the reference determinant of B2GP-PLYP-D3(BJ), Zr(OMe) is a mixture of spins (⟨S²⟩ is 0.95, against 0.75 for a pure doublet), which makes B2GP-PLYP-D3(BJ) less sure.", "ωB97M-V": 1.49, "PBE0-D3(BJ)": 1.8, "r²SCAN-D4": 1.81, "B2GP-PLYP-D3(BJ)": 1.68, "CCSD(T)": 1.46}, {"member": "e⁻ + ZrCl2(OMe) → ZrCl(OMe) + Cl⁻", "note": "The singlet of ZrCl(OMe) lies too close to its triplet to be sure of its spin.", "ωB97M-V": 1.83, "PBE0-D3(BJ)": 1.8, "r²SCAN-D4": 1.82, "B2GP-PLYP-D3(BJ)": 1.9, "CCSD(T)": 1.88}, {"member": "e⁻ + ZrCl3(OMe) → ZrCl2(OMe) + Cl⁻", "ωB97M-V": 1.39, "PBE0-D3(BJ)": 1.44, "r²SCAN-D4": 1.45, "B2GP-PLYP-D3(BJ)": 1.53, "CCSD(T)": 1.47}], "agreement": {"margin": 0.05, "all methods": {"on_each_member's_sign": {"agree": 3, "disagree": 0}, "on_each_pair's_order": {"agree": 1, "disagree": 0, "too_close_to_tell": 2}}, "PBE0-D3(BJ) against ωB97M-V": {"on_each_member's_sign": {"agree": 3, "disagree": 0}, "on_each_pair's_order": {"agree": 2, "disagree": 0, "too_close_to_tell": 1}, "mean_difference": 0.11, "mean_absolute_difference_as_percent_of_the_mean_size": 8.3, "mean_absolute_difference_in_changes_between_members_as_percent_of_their_mean_size": 77.3}, "r²SCAN-D4 against ωB97M-V": {"on_each_member's_sign": {"agree": 3, "disagree": 0}, "on_each_pair's_order": {"agree": 2, "disagree": 0, "too_close_to_tell": 1}, "mean_difference": 0.123, "mean_absolute_difference_as_percent_of_the_mean_size": 8.3, "mean_absolute_difference_in_changes_between_members_as_percent_of_their_mean_size": 75.0}, "B2GP-PLYP-D3(BJ) against ωB97M-V": {"on_each_member's_sign": {"agree": 3, "disagree": 0}, "on_each_pair's_order": {"agree": 3, "disagree": 0}, "mean_difference": 0.133, "mean_absolute_difference_as_percent_of_the_mean_size": 8.5, "mean_absolute_difference_in_changes_between_members_as_percent_of_their_mean_size": 27.3}, "CCSD(T) against ωB97M-V": {"on_each_member's_sign": {"agree": 3, "disagree": 0}, "on_each_pair's_order": {"agree": 2, "disagree": 0, "too_close_to_tell": 1}, "mean_difference": 0.0333, "mean_absolute_difference_as_percent_of_the_mean_size": 3.4, "mean_absolute_difference_in_changes_between_members_as_percent_of_their_mean_size": 25.0}}}, {"quantity": "the threshold at 0 K of dissociative ionisation, in eV", "methods_and_checks": ["A threshold is the least energy that an electron has to bring for the parts at rest, with no barrier or resonance calculated, and a negative one means that the step gives out energy. Single points in PySCF, in a triple-zeta basis with diffuse functions (quadruple zeta for CCSD(T)), on ωB97X-D3(BJ) structures, with a shared spin–orbit shift and, unless the value is vertical, zero-point energy. A member may never have been made. Each ion has the lowest form that any start reached. Other isomers weren't searched for, and may lie lower. The check that follows covers only the members that are marked as within it. On 16 measured thresholds of dissociative ionisation (of halomethanes, three hydrides and three carbonyls), ωB97M-V is off by a mean of 0.25 eV (2.1%), which passes the limit of 3% that was set beforehand, as do its trends."], "members": [{"member": "e⁻ + ZrCl(OMe) → Zr(OMe)⁺ + Cl + 2 e⁻", "note": "The singlet of ZrCl(OMe) lies too close to its triplet to be sure of its spin.", "ωB97M-V": 11.09, "PBE0-D3(BJ)": 11.09, "r²SCAN-D4": 11.14, "B2GP-PLYP-D3(BJ)": 11.08, "CCSD(T)": 11.12}, {"member": "e⁻ + ZrCl2(OMe) → ZrCl(OMe)⁺ + Cl + 2 e⁻", "ωB97M-V": 11.82, "PBE0-D3(BJ)": 11.76, "r²SCAN-D4": 11.8, "B2GP-PLYP-D3(BJ)": 11.82, "CCSD(T)": 11.86}, {"member": "e⁻ + ZrCl3(OMe) → ZrCl2(OMe)⁺ + Cl + 2 e⁻", "ωB97M-V": 12.14, "PBE0-D3(BJ)": 12.07, "r²SCAN-D4": 12.1, "B2GP-PLYP-D3(BJ)": 12.14, "CCSD(T)": 12.16}], "agreement": {"margin": 0.05, "all methods": {"on_each_member's_sign": {"agree": 3, "disagree": 0}, "on_each_pair's_order": {"agree": 3, "disagree": 0}}, "PBE0-D3(BJ) against ωB97M-V": {"on_each_member's_sign": {"agree": 3, "disagree": 0}, "on_each_pair's_order": {"agree": 3, "disagree": 0}, "mean_difference": -0.0433, "mean_absolute_difference_as_percent_of_the_mean_size": 0.4, "mean_absolute_difference_in_changes_between_members_as_percent_of_their_mean_size": 6.7}, "r²SCAN-D4 against ωB97M-V": {"on_each_member's_sign": {"agree": 3, "disagree": 0}, "on_each_pair's_order": {"agree": 3, "disagree": 0}, "mean_difference": -0.00333, "mean_absolute_difference_as_percent_of_the_mean_size": 0.3, "mean_absolute_difference_in_changes_between_members_as_percent_of_their_mean_size": 8.6}, "B2GP-PLYP-D3(BJ) against ωB97M-V": {"on_each_member's_sign": {"agree": 3, "disagree": 0}, "on_each_pair's_order": {"agree": 3, "disagree": 0}, "mean_difference": -0.00333, "mean_absolute_difference_as_percent_of_the_mean_size": 0.0, "mean_absolute_difference_in_changes_between_members_as_percent_of_their_mean_size": 1.0}, "CCSD(T) against ωB97M-V": {"on_each_member's_sign": {"agree": 3, "disagree": 0}, "on_each_pair's_order": {"agree": 3, "disagree": 0}, "mean_difference": 0.03, "mean_absolute_difference_as_percent_of_the_mean_size": 0.3, "mean_absolute_difference_in_changes_between_members_as_percent_of_their_mean_size": 1.9}}}, {"quantity": "the threshold at 0 K of dissociative attachment, with the electron on what remains, in eV", "methods_and_checks": ["A threshold is the least energy that an electron has to bring for the parts at rest, with no barrier or resonance calculated, and a negative one means that the step gives out energy. Single points in PySCF, in a triple-zeta basis with diffuse functions (quadruple zeta for CCSD(T)), on ωB97X-D3(BJ) structures, with a shared spin–orbit shift and, unless the value is vertical, zero-point energy. A member may never have been made. Each ion has the lowest form that any start reached. Other isomers weren't searched for, and may lie lower. Thresholds of attachment aren't checked against measurements."], "members": [{"member": "e⁻ + ZrCl(OMe) → Zr(OMe)⁻ + Cl", "note": "The singlet of ZrCl(OMe) lies too close to its triplet to be sure of its spin. In the reference determinant of B2GP-PLYP-D3(BJ), Zr(OMe)⁻ is a mixture of spins (⟨S²⟩ is 2.29, against 2.00 for a pure triplet), which makes B2GP-PLYP-D3(BJ) less sure.", "ωB97M-V": 4.75, "PBE0-D3(BJ)": 4.79, "r²SCAN-D4": 4.87, "B2GP-PLYP-D3(BJ)": 4.96, "CCSD(T)": 4.66}, {"member": "e⁻ + ZrCl2(OMe) → ZrCl(OMe)⁻ + Cl", "ωB97M-V": 4.29, "PBE0-D3(BJ)": 4.44, "r²SCAN-D4": 4.61, "B2GP-PLYP-D3(BJ)": 4.36, "CCSD(T)": 4.23}, {"member": "e⁻ + ZrCl3(OMe) → ZrCl2(OMe)⁻ + Cl", "ωB97M-V": 4.03, "PBE0-D3(BJ)": 4.16, "r²SCAN-D4": 4.23, "B2GP-PLYP-D3(BJ)": 4.13, "CCSD(T)": 3.97}], "agreement": {"margin": 0.05, "all methods": {"on_each_member's_sign": {"agree": 3, "disagree": 0}, "on_each_pair's_order": {"agree": 3, "disagree": 0}}, "PBE0-D3(BJ) against ωB97M-V": {"on_each_member's_sign": {"agree": 3, "disagree": 0}, "on_each_pair's_order": {"agree": 3, "disagree": 0}, "mean_difference": 0.107, "mean_absolute_difference_as_percent_of_the_mean_size": 2.4, "mean_absolute_difference_in_changes_between_members_as_percent_of_their_mean_size": 15.3}, "r²SCAN-D4 against ωB97M-V": {"on_each_member's_sign": {"agree": 3, "disagree": 0}, "on_each_pair's_order": {"agree": 3, "disagree": 0}, "mean_difference": 0.213, "mean_absolute_difference_as_percent_of_the_mean_size": 4.9, "mean_absolute_difference_in_changes_between_members_as_percent_of_their_mean_size": 27.8}, "B2GP-PLYP-D3(BJ) against ωB97M-V": {"on_each_member's_sign": {"agree": 3, "disagree": 0}, "on_each_pair's_order": {"agree": 3, "disagree": 0}, "mean_difference": 0.127, "mean_absolute_difference_as_percent_of_the_mean_size": 2.9, "mean_absolute_difference_in_changes_between_members_as_percent_of_their_mean_size": 19.4}, "CCSD(T) against ωB97M-V": {"on_each_member's_sign": {"agree": 3, "disagree": 0}, "on_each_pair's_order": {"agree": 3, "disagree": 0}, "mean_difference": -0.07, "mean_absolute_difference_as_percent_of_the_mean_size": 1.6, "mean_absolute_difference_in_changes_between_members_as_percent_of_their_mean_size": 4.2}}}]}